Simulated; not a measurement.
{"formula": "CrIrAl2", "space_group": "Fm-3m", "property": "magnetic moments under pressure", "method": {"name": "r²SCAN, from cells of slightly less and more volume with the shape and atoms relaxed, at 0 K", "program": "dft", "known_error": "In our tests of r²SCAN on three strongly magnetic metals, the net moment's fall with pressure was within 12% of the measured one in two of them, but three times too small in YFe₂, and in 29 crystals whose d ln m/d ln V was 1 or more, another meta-GGA found no magnetic order in half, and typically differed by a factor of two in the rest."}, "notes": ["The values leave out spin–orbit coupling.", "The remaining notes are on the crystal's structure and ground state.", "r²SCAN can give a metal moments that are too large, or that the real one lacks, and can choose the wrong order."], "structure": {"cell": {"a": 6.035}, "sites": [["Cr", "4a", 0, 0, 0], ["Ir", "4b", 0.5, 0.5, 0.5], ["Al", "8c", 0.25, 0.25, 0.25]], "relaxed_in": "r²SCAN", "starting_structure": "a calculated one from the Alexandria database"}, "values": {"log_moment_slope_with_log_volume": 0.66, "hydrostatic_bulk_modulus_GPa": 183}, "ground_state": {"method": "r²SCAN", "program": "dft", "energy_above_hull_meV_per_atom": 0, "magnetic_order": "ferromagnetic"}, "notes_on_the_results": {"notes": ["With 2% less and more volume (steps of 0.02 in ln V), and the shape and atoms relaxed, in the same magnetic order, the pressure changes by +3.82 and −3.50 GPa, which is a bulk modulus of 183 GPa.", "The integral of the spin density's size, which is 0.99 μB per atom, changes by −1.32% when squeezed and by +1.30% when stretched, so d ln m/d ln V is 0.66. The net moment changes by −0.014 and +0.012 μB per formula unit."]}, "run_times": {"this_property": ["r²SCAN relaxation in a fixed cell, 3 runs (4 atoms, 16×16×16 k-mesh, spin-polarised, 1 step): 4 to 11 s each on 16 vCPUs, summing to 20 s."]}}